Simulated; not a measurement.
{"formula": "In4GaSn", "space_group": "C2/m", "property": "plasma frequency and Fermi velocity", "method": {"name": "r²SCAN", "program": "The DFT code and BoltzTraP2 26.3.1", "known_error": "In our tests on 28 metals, its plasma frequencies missed the measured ones by 13% in the median and were mostly too high, most of all in the magnets Fe and FeSn, at 1.7 and 2.6 times the measured."}, "notes": ["BoltzTraP2 interpolated the bands from 11245 irreducible k-points. The sums over the Fermi surface are at 300 K, without spin–orbit coupling. The plasma frequency is Drude's, unscreened. All electrons are taken to have one mean free path λ, which isn't calculated. Correlations that make electrons heavier are left out.", "The remaining notes are on the crystal's structure and ground state.", "r²SCAN puts grey tin, the reference for Sn, about 0.1 eV per atom too far below white tin, the metal (against the real difference in Mehl et al., arXiv:2010.07168). So a metal's formation energy can be about 0.1 eV too high for each Sn atom, as our fit to measured intermetallics also finds, with a wide scatter. That changes its energy above the hull only where elemental Sn is a competing phase."], "caution": "The crystal's structure or ground state is in some doubt; see the notes after the results.", "structure": {"cell": {"a": 14.818, "b": 9.577, "c": 4.568, "beta": 101.21}, "sites": [["In", "4g", 0, 0.2256, 0], ["In", "4i", 0.2791, 0, 0.8324], ["In", "8j", 0.1554, 0.2718, 0.6408], ["Ga", "4i", 0.4581, 0, 0.7167], ["Sn", "4i", 0.1402, 0, 0.221]], "relaxed_in": "r²SCAN", "starting_structure": "a calculated one from the Alexandria database"}, "values": {"plasma_frequency_eV": 5.42, "rms_fermi_velocity_1e5_m_per_s": 8.2, "resistivity_times_mean_free_path_1e-16_ohm_m2": 15.0, "lowest_plasma_frequency_eV": 4.86, "highest_plasma_frequency_eV": 5.94, "resistivity_times_mean_free_path_along_best_axis_1e-16_ohm_m2": 13.0, "resistivity_times_mean_free_path_along_worst_axis_1e-16_ohm_m2": 17.4}, "ground_state": {"method": "r²SCAN", "program": "dft", "energy_above_hull_meV_per_atom": 71, "magnetic_order": "none"}, "notes_on_the_results": {"notes": ["The plasma frequency is 5.94 eV along b, 5.40 at 34° from the normal to the ab plane and 4.86 at 18° from [10−1], with a root mean square of 5.42. On their own k-mesh, these sums have 0.44 states per eV and atom at the Fermi level.", "The resistivity times λ is 13.0 × 10⁻¹⁶ Ω m² along b, 15.2 at 27° from the normal to the ab plane and 17.4 at 11° from [10−1], with a harmonic mean of 15.0.", "The remaining notes are on the crystal's structure and ground state.", "The crystal's relaxation moved far from the starting structure."]}, "run_times": {"this_property": ["r²SCAN single point with band energies, 18 runs (12 atoms, 168 k-points): from 20 s (bands at 212 k-points) to 2.1 min (bands at 1,874 k-points) on 16 vCPUs (Intel Xeon), summing to 23 min.", "BoltzTraP2, band interpolation and Boltzmann transport, 4 runs (12 atoms, 8 bands): from 9 s (78 irreducible k-points) to 17 s (1,527 irreducible k-points) on 4 vCPUs (Intel Xeon), summing to 55 s.", "BoltzTraP2, band interpolation and Boltzmann transport, 2 runs (12 atoms, 8 bands): 40 s (4,181 irreducible k-points) and 6.5 min (11,245 irreducible k-points) on 32 vCPUs (AMD EPYC).", "Together these used 10 vCPU-hours."]}}